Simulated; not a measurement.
{"formula": "Na4Sn3S8", "space_group": "C2/c", "property": "band gap", "method": {"name": "HSE06, without phonons or spin–orbit coupling, but for the values that name the coupling", "program": "dft", "known_error": "In our tests on 150 semiconductors to which it gave 1 to 4 eV, HSE06 missed the measured gap by 0.3 eV on average, and was up to about 1 eV too narrow in ionic ones."}, "notes": ["HSE06's band edges were sought on its k-mesh, at points where the ground state's bands lie at or near their edges, and where its own levels pointed to a narrower gap. So a place that symmetry doesn't fix is usually taken from those bands, and is only rough.", "The change that spin–orbit coupling makes to the gap is from HSE06 made self-consistent with it.", "Coordinates of k are in the reciprocal axes of the conventional cell."], "structure": {"cell": {"a": 11.438, "b": 7.233, "c": 17.814, "beta": 95.24}, "sites": [["Na", "8f", 0.1436, 0.1217, 0.1624], ["Na", "8f", 0.22, 0.1511, 0.3714], ["Sn", "4e", 0, 0.5885, 0.25], ["Sn", "8f", 0.1018, 0.332, 0.9679], ["S", "8f", 0.0261, 0.1737, 0.8503], ["S", "8f", 0.0165, 0.3488, 0.4266], ["S", "8f", 0.1805, 0.4292, 0.2524], ["S", "8f", 0.2044, 0.0267, 0.0164]], "relaxed_in": "r²SCAN", "starting_structure": "a calculated one from the Materials Project"}, "values": {"band_gap_eV": 2.69, "gap_type": "indirect", "valence_top_at": "near k = (0, 0.4, 0)", "conduction_bottom_at": "Γ", "least_direct_gap_eV": 2.8, "least_direct_gap_at": "Γ", "band_gap_with_spin_orbit_eV": 2.69, "least_direct_gap_with_spin_orbit_eV": 2.8}, "ground_state": {"method": "r²SCAN", "program": "dft", "energy_above_hull_meV_per_atom": 28, "band_gap_eV": 2.15, "band_gap_with_spin_orbit_eV": 2.16, "magnetic_order": "none"}, "run_times": {"this_property": ["HSE06 single point with band energies (30 atoms, 15 k-points, bands at 7 k-points): 71 s on 32 vCPUs (AMD EPYC).", "HSE06 single point with band energies (30 atoms, 9 k-points, bands at 2 k-points): 68 s on 16 vCPUs (Intel Xeon).", "HSE06+SOC single point with band energies (30 atoms, 9 k-points, bands at 2 k-points): 2.4 min on 32 vCPUs (AMD EPYC).", "Together these used 2.2 vCPU-hours."]}}